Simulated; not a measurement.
{"formula": "Ba3Sr3Sb2N2", "space_group": "P6_3/mmc", "property": "point defect", "of": {"defect": "Sr vacancy"}, "method": {"name": "HSE06 supercell at one k-point, with the atoms held where r²SCAN+rVV10 left them after a search in PBEsol, and corrected for its size", "program": "VASP 6.6.1, with our DFT code for the band gap and the permittivities, and pydefect 0.10.1 for the correction"}, "notes": ["Charges from +2 to −2 were calculated, in a supercell of 60 atoms whose images lie 12.6 Å apart. There, at one mean-value k-point, away from Γ, VASP relaxed 13 defect structures with PBEsol, and then, with r²SCAN+rVV10, the best at each charge that the defect held. A relaxation stops, often at its first step in the second functional, once it is predicted to gain under 4 meV more in the first or 8 meV in the second, and that gain is counted. One that runs out of steps may have up to 50 meV left. The size correction (after Kumagai and Oba) uses a static permittivity of 28 to 36 by axis.", "At a charge of 0 or above, the vacancy's holes can bond the anions around it in many ways. So further starting structures brought those anions together, or moved one towards the empty site. The most promising new structures, if any, were also relaxed in r²SCAN+rVV10, and count where it finds them clearly lower. A still lower one isn't ruled out.", "A shallow level's depth isn't the hybrid's own, since the model takes its mass and permittivity from the study in r²SCAN.", "The remaining notes are on the crystal's structure and ground state.", "Without spin–orbit coupling, a narrow gap in r²SCAN+rVV10 of a compound of Sb, Te, Hg or Tl can be too wide as well as too narrow."], "caution": "Some of these results are doubtful; see the notes after them.", "values": {"host_band_gap_eV": 1.34, "stable_charges": [0, -1, -2], "further_charges_may_be_stable": true, "transition_levels": [{"charges": "0/-1", "above_valence_band_eV": 0.0, "below_conduction_band_eV": 1.34, "kind": "shallow acceptor"}, {"charges": "-1/-2", "above_valence_band_eV": 0.02, "below_conduction_band_eV": 1.33, "kind": "shallow acceptor"}]}, "structure": {"cell": {"a": 7.428, "c": 12.553}, "sites": [["Ba", "6h", 0.8277, 0.6554, 0.25], ["Sr", "6g", 0.5, 0, 0], ["Sb", "2a", 0, 0, 0], ["Sb", "2c", "1/3", "2/3", 0.25], ["N", "4f", "1/3", "2/3", 0.6147]], "relaxed_in": "r²SCAN+rVV10", "starting_structure": "a calculated one from the Materials Project"}, "ground_state": {"method": "r²SCAN+rVV10", "program": "our DFT code", "energy_above_hull_meV_per_atom": 12, "magnetic_order": "none"}, "notes_on_the_results": {"notes": ["VASP then ran HSE06 on three of the defect's structures and on the perfect cell, with the atoms held. Those are the states that were stable in r²SCAN or might become so, and the hybrid hasn't tested any other charge. The valence-band top is the perfect cell's highest level, moved by r²SCAN's step from its k-point to the true top, and the gap of 1.3 eV is HSE06's by our DFT code. These values leave out spin–orbit coupling, which narrows the ground state's gap by 0.06 eV.", "As the Fermi level rises through the gap, the defect's charge goes from 0 to −1, then −2. (0/−1) is shallow: no deeper state of its hole was found, and a hydrogen-like model with a calculated band mass of 0.3 free-electron masses binds it by under 0.01 eV. (−1/−2) is shallow: no deeper state of its hole was found, and a hydrogen-like model with a calculated band mass of 0.3 free-electron masses binds it by roughly 0.018 eV. No positive state was found to be stable in the gap (though the crossing (+1/−2) lies only 0.01 eV inside the valence band).", "Counting from the valence-band top, the study from r²SCAN+rVV10's energies, in the same gap, has (0/−1) shallow, under 0.01 eV from the valence-band top by a hydrogen-like model; (−1/−2) shallow, about 0.018 eV from the valence-band top by a hydrogen-like model.", "At a charge of −2, its 2 nearest N (at first 2.58 Å away) move about 0.15 Å outwards.", "In HSE06 some of the charge is in a band at a charge of −1, so that state is left out.", "At a charge of +1, HSE06 leaves a force of 1.5 eV/Å, net of any in the perfect cell, on an atom of a localised state that misses being stable by 0.06 eV, so that state might gain up to some tenths of an eV by relaxing.", "These further numbers aren't settled. A state at a charge of −1 isn't counted, since some of the charge is in a band. If it is counted, then by HSE06's own states, at +1, −1 and −2, (−1/−2) lies 0.02 eV inside the valence band. The energy of so spread a hole depends on the cell. At its one k-point, the perfect crystal's highest filled level lies 0.26 eV below the valence-band top, and the hole gains up to 0.07 eV by exchange with itself.", "The study in r²SCAN has these doubts, which the hybrid hasn't tested. With the Fermi level at the valence-band top, Ba on Sr's site and a distant vacancy of Ba together cost 0.6 eV less, so there this vacancy may turn into such a pair."], "on_the_method": {"known_error": "This sort of defect wasn't checked systematically, but donors' levels deeper than 0.1 eV were 0.3 eV from measured ones on average, and anion vacancies' 0.5 eV."}}, "run_times": {"this_property": ["Our DFT code, r²SCAN single point, 2 runs (20 atoms): 14 s (18 k-points) and 14 s (75 k-points) on 4 vCPUs (Intel Xeon 6975P-C).", "Our DFT code, r²SCAN single point with band energies, 2 runs (20 atoms, 75 k-points): 14 s (bands at 3 k-points) and 87 s (bands at 48 k-points) on 4 vCPUs (Intel Xeon).", "Our DFT code, HSE06 single point with band energies (20 atoms, 48 k-points, bands at 2 k-points): 4.2 min on 32 vCPUs (Intel Xeon).", "Our DFT code, r²SCAN single point with band energies (20 atoms, 48 k-points, bands at 4 k-points): 29 s on 4 vCPUs (Intel Xeon).", "Our DFT code, r²SCAN DFPT Γ-point phonons, permittivity and Born charges with their ground state (20 atoms, 75 k-points, further k-points of its own for the field's response): 6.2 min on 16 vCPUs (Intel Xeon).", "pydefect, finite-size charge corrections, 16 runs: 2 to 4 s each on 4 vCPUs, summing to 46 s.", "Its runs, timed or not, include those on the perfect crystal, and the semilocal search for the defect's structures."]}}